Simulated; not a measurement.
{"formula": "PbMo(BO3)2", "space_group": "R-3", "property": "magnetic ground state among collinear orders", "method": {"name": "r²SCAN+U (U = 2.7 eV on Mo)", "program": "dft", "known_error": "On oxides and halides with a U in our tests, it told rightly whether a magnet has a net moment or is an antiferromagnet in 158 of 184, missed measured ordered moments by 0.3 μB on average, and gave an order to 10 of 11 that really have none. Its competing phases and elements may have used any of our builds. Put on one zero, their energies agreed within 0.13 meV per atom in nine of ten, but about one magnetic run in fifty ended in another state."}, "notes": ["The moments are spins alone, and a site's is that within a sphere whose radius is about 0.4 of its atom's shortest bond. That holds only a third to three quarters of a 4d or 5d ion's spin.", "The values with spin–orbit coupling rest on a further run, with no atom moved and the spins started along c. All the others leave it out.", "The gap in r²SCAN+U may be too narrow, but a U on Mo or W can also open a gap in a crystal that is really a metal."], "caution": "Some of these results are doubtful; see the notes after them.", "values": {"magnetic_order": "ferromagnetic", "kind_of_order_is_decided_in_this_method": false, "net_moment_μB_per_formula_unit": 2.0, "magnetisation_T": 0.19, "site_moments_μB": {"Mo": 1.18}, "with_spin_orbit": {"sizes_of_spin_moments_μB": {"Mo": 1.17}, "net_spin_moment_μB_per_formula_unit": 1.99}, "without_it_on_the_same_k_points": {"sizes_of_spin_moments_μB": {"Mo": 1.18}, "net_spin_moment_μB_per_formula_unit": 2.0}, "list_of_orders": [{"order": "spins opposed in none of the Mo–Mo pairs at 4.96 Å and all at 6.30 Å", "energy_meV_per_magnetic_atom": -0.1}, {"order": "spins opposed in none of the Mo–Mo pairs at 4.96 Å and half at 6.30 Å", "energy_meV_per_magnetic_atom": -0.1}, {"order": "parallel spins", "energy_meV_per_magnetic_atom": 0}, {"order": "spins opposed in 1/3 of the Mo–Mo pairs at 4.96 Å and 5/6 at 6.30 Å", "energy_meV_per_magnetic_atom": 2.5}]}, "structure": {"cell": {"a": 4.961, "c": 16.824}, "sites": [["Pb", "3a", 0, 0, 0], ["Mo", "3b", 0, 0, 0.5], ["B", "6c", 0, 0, 0.2359], ["O", "18f", 0.0338, 0.419, 0.9046]], "relaxed_in": "r²SCAN+U (U = 2.7 eV on Mo)", "starting_structure": "a calculated one from the Alexandria database"}, "ground_state": {"method": "r²SCAN+U", "program": "dft", "energy_above_hull_meV_per_atom": 42}, "notes_on_the_results": {"notes": ["By their coarse meshes of k-points, the list's energies can be several meV off.", "The magnetic order is undecided, since the lowest states are too close to rank with confidence. One of them has opposed spins and no net moment, and the values are for another.", "No state is clearly lower than this one, of those found from seven collinear starts. The list's distances and energies, per Mo, are from rougher runs with fewer k-points, on the structure relaxed from parallel spins. With the full k-points, and relaxed only where that promised a gain, the best other state lies 0.1 meV per Mo lower. That is so slight that parallel spins are shown by convention. The gap depends on the order: in r²SCAN+U and on the same k-points, another state, with opposed spins and no net moment, has a gap that is 0.20 eV wider. The list leaves out further states, from +5.1 up.", "The electrons with a U may settle in several states, and this is the lowest that a search found in this cell."]}}